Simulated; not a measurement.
{"formula": "KTlRhF6", "space_group": "P312", "property": "Bader charges", "method": {"name": "r²SCAN, with Bader's analysis of the density", "program": "our DFT code", "known_error": "In our tests on over 100 crystals, our DFT code's and VASP's mean charges of an element differed by 0.01 e in the median, and by about 0.3 e at most, in perchlorates, where our DFT code's match a calculation with all the electrons."}, "notes": ["A Bader charge is not an oxidation state: in a salt it's usually smaller, and in an alloy it also counts how the atoms share the space.", "Our own script averages the atoms' charges, and gives any maximum of the density on a bond between two like atoms of a non-metal or metalloid to those atoms.", "The values leave out spin–orbit coupling.", "The remaining notes are on the crystal's structure and ground state.", "The magnetic orders were compared without spin–orbit coupling, which is strong on Rh, and can change which is lowest.", "r²SCAN can choose the wrong magnetic order, or give one to a crystal that really has none."], "caution": "The crystal's structure or ground state is in some doubt; see the notes after the results.", "values": {"mean_charges_e": {"K": 0.92, "Tl": 1.08, "Rh": 1.87, "F": -0.65}, "mean_basin_volumes_Å3": {"K": 21.2, "Tl": 27.6, "Rh": 11.1, "F": 16.3}}, "structure": {"cell": {"a": 6.151, "c": 5.02}, "sites": [["K", "1a", 0, 0, 0], ["Tl", "1d", "1/3", "2/3", 0.5], ["Rh", "1f", "2/3", "1/3", 0.5], ["F", "6l", 0.4024, 0.0729, 0.7152]], "relaxed_in": "r²SCAN", "starting_structure": "a calculated one from the Alexandria database"}, "ground_state": {"method": "r²SCAN", "program": "our DFT code", "energy_above_hull_meV_per_atom": 66, "magnetic_order": "antiferromagnetic"}, "notes_on_the_results": {"notes": ["The basins leave out 4% of the cell, where the density is under 0.001 electrons per bohr³.", "The remaining notes are on the crystal's structure and ground state.", "Without a U, the gap in r²SCAN of a compound with moments on an open d shell can be several times too narrow."]}, "run_times": {"this_property": ["Our DFT code, r²SCAN single point with Bader charges (18 atoms, 144 k-points, spin-polarised): 50 s on 16 vCPUs (Intel Xeon)."]}}